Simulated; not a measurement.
{"formula": "AgAuS4", "space_group": "P2/c", "property": "surface energy and band edges", "of": {"face": "(0 1 0)", "termination": "Ag, with 2 S at 0.62 Å beneath it as cut"}, "method": {"name": "r²SCAN on a slab, with HSE06 for the band edges that are marked so", "program": "dft", "known_error": "In our tests on ten faces, ionisation energies were on average 0.4 eV off in HSE06 and 0.8 in r²SCAN, and up to 1.1 and 1.7 too low (MgO), and seven faces' affinities 0.3 and 0.4 eV off on average, and up to 0.9 and 1.2; the surface energy is untested."}, "notes": ["The cut parts a slightly buckled plane of atoms, and a face that ends in the whole plane can have very different values.", "The cut breaks 6.8 Ag–S (2.55 Å) bonds per nm², besides 6.8 Ag–S (3.21 Å) contacts, for the two new faces together.", "The slab is bare and stoichiometric. A learned potential (PET-OMat) chose its cut and starting positions, from which r²SCAN relaxed it, with its middle held. A reconstruction may have been missed.", "The values leave out spin–orbit coupling.", "The remaining notes are on the crystal's structure and ground state.", "r²SCAN puts Cu's and Ag's filled d levels too high, so such a compound's gap is typically 0.6 to 1.1 eV too narrow, and can close."], "caution": "Some of these results are doubtful; see the notes after them.", "values": {"surface_energy_J_per_m2": 0.3, "ionisation_energy_eV": 4.99, "electron_affinity_eV": 4.48, "ionisation_energy_hse06_eV": 5.33, "electron_affinity_hse06_eV": 4.3, "gap_at_face_eV": 0.51, "tensile_surface_stress_averaged_over_directions_N_per_m": -0.4, "outer_atoms_move_out_from_slab_middle_A": {"Ag": -1.06}}, "structure": {"cell": {"a": 8.051, "b": 4.242, "c": 8.661, "beta": 121.95}, "sites": [["Ag", "2e", 0, 0.0151, 0.25], ["Au", "2b", 0.5, 0.5, 0], ["S", "4g", 0.2184, 0.4264, 0.2014], ["S", "4g", 0.2973, 0.1612, 0.0512]], "relaxed_in": "r²SCAN", "starting_structure": "a calculated one from the Open Quantum Materials Database", "slab": {"atoms": 60, "thickness_A": 21.2, "surface_cell": {"a": 8.05, "b": 8.13, "gamma": 64.7}}}, "ground_state": {"method": "r²SCAN", "program": "dft", "energy_above_hull_meV_per_atom": 14, "magnetic_order": "none"}, "notes_on_the_results": {"notes": ["Relaxing moves Ag atoms by up to 1.1 Å, so the values are of a face that has rearranged, and may no longer end as it was cut.", "Another cut of this face gives 0.22 J/m²."]}, "run_times": {"this_property": ["The learned potential PET-OMat, first guess at the structure, which DFT may not use (12 atoms): 15 s on 4 vCPUs (AMD EPYC).", "The learned potential PET-OMat, screening and relaxations of candidate slabs, 3 runs (at most 128 atoms): from 69 s (1 face) to 6.4 min (14 faces) on 16 vCPUs (AMD EPYC), summing to 9.9 min.", "r²SCAN relaxation in a fixed cell, 9 runs (cell with vacuum): from 15 s (36 atoms, 9 k-points, 5 steps) to 2.9 min (72 atoms, 18 k-points, 8 steps) on 16 vCPUs, summing to 7.6 min.", "r²SCAN single point, 10 runs: from 9 s (48 atoms, 5 k-points, cell with vacuum) to 2.0 min (72 atoms, 39 k-points, cell with vacuum) on 16 vCPUs, summing to 6.3 min.", "r²SCAN single point, 5 runs: from 16 s (12 atoms, 128 k-points) to 24 s (36 atoms, 4 k-points, cell with vacuum) on 4 vCPUs (AMD EPYC), summing to 1.8 min.", "r²SCAN single point with band energies, 4 runs (cell with vacuum): from 60 s (60 atoms, 16 k-points, bands at 20 k-points) to 2.0 min (72 atoms, 39 k-points, bands at 15 k-points) on 16 vCPUs (AMD EPYC), summing to 5.5 min.", "r²SCAN single point with band energies, 2 runs (12 atoms, bands at 1 k-point): 11 s (80 k-points) and 13 s (64 k-points) on 4 vCPUs (AMD EPYC).", "HSE06 single point with band energies (12 atoms, 64 k-points, bands at 6 k-points): 27 s on 16 vCPUs (AMD EPYC).", "HSE06 single point, 4 runs (cell with vacuum): from 47 s (36 atoms, 4 k-points) to 1.8 min (48 atoms, 5 k-points) on 16 vCPUs, summing to 4.7 min.", "Together these used 9.3 vCPU-hours.", "These runs were for 4 cuts of its faces together."]}}